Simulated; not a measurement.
{"formula": "CaCd2", "space_group": "Imma", "property": "orbital make-up of the electronic states", "method": {"name": "r²SCAN, with Löwdin's projections of the states", "program": "our DFT code", "known_error": "In our tests on 61 crystals, our DFT code and VASP agreed within 0.05 eV on a centre and 1 point on a share nine times in ten, but another choice of orbitals often changes a share by 10 to 60% of itself, and typically moves a centre by 0.1 eV, or by 0.3 for an early metal's d and 0.7 for a metal's p."}, "notes": ["Our DFT code projects the states on free atoms' orbitals, made orthogonal by Löwdin's method, and our own script averages over energy, so counts and shares are approximate.", "A shell's centre is the mean energy of the middle 80% of its filled states, over all its element's atoms, and its marks are the means around their 10% and 90% points. Its count includes its share of the bonds, so a formally empty shell has one too.", "In our tests against measurement (in arXiv:1505.05245 and arXiv:2007.11150), r²SCAN put the d states of Zn and Cd 1.6 to 3.2 eV too high.", "Energies are from the Fermi level, and states are counted down to −17 eV. A shell may have gaps between its marks, so its centre is a mean and needn't be a level. Weight in a distant band can pull a mark far out, and the centre too.", "Densities of states are of both spins, and are converged to about 5%, except beside narrow peaks and in dips. Those at the Fermi level are averaged over about 0.1 eV, so beside a steep edge they take in its tail.", "The empty d shell of Ca is projected on for the shares, and not for the counts.", "The d shell of Ca is wide enough to take in part of the neighbours' states, so its weight at the Fermi level can be too high."], "caution": "Some of these results are doubtful; see the notes after them.", "values": {"filled_shells": {"Cd 4d": {"electrons_per_atom": 10.0, "centre_eV": -9.05, "lower_mark_eV": -9.5, "upper_mark_eV": -8.5}}, "states_at_the_fermi_level_per_eV_per_atom": 0.56, "mean_states_per_eV_per_atom_in_ranges_from_the_fermi_level": {"−1.5 to 0 eV": 0.47, "−0.3 to 0 eV": 0.6, "0 to 0.3 eV": 0.53, "0 to 1.5 eV": 0.47}, "shares_at_the_fermi_level_percent": {"Ca 3d": 41, "Cd 4d": 1, "the rest": 58}, "states_at_the_fermi_level_per_eV_per_atom_of_its_element": {"Ca 3d": 0.69, "Cd 4d": 0.005}}, "structure": {"cell": {"a": 4.934, "b": 7.565, "c": 8.39}, "sites": [["Ca", "4e", 0, 0.25, 0.0404], ["Cd", "8h", 0, 0.0473, 0.6649]], "relaxed_in": "r²SCAN", "starting_structure": "a calculated one from the Materials Project"}, "ground_state": {"method": "r²SCAN", "program": "our DFT code", "energy_above_hull_meV_per_atom": 0, "magnetic_order": "none"}, "notes_on_the_results": {"notes": ["Within 1.5 eV of the Fermi level the density of states, per eV and atom and averaged over about 0.1 eV, is highest (0.65) at the upper end of that range. Within 1.5 eV of the Fermi level it is lowest (0.31) at the lower end of that range.", "The rest of the states lies in shells that aren't named, such as most elements' outer s, or in no orbital, as between the atoms. At the Fermi level it is so large that the named shells are a poor description. Most metals' empty p shells aren't projected on, so their neighbours' counts and shares take in part of that weight."]}, "run_times": {"this_property": ["Our DFT code, r²SCAN single point with density of states, 2 runs (6 atoms, 8×8×8 k-mesh, 16×16×16 k-mesh for the density of states): 25 to 26 s each on 16 vCPUs (AMD EPYC).", "Of these, the runs added for the analysis of the shells (methods run: r²SCAN) used 6.9 vCPU-minutes.", "Of these, the runs added for the analysis of the Fermi level (methods run: r²SCAN) used 6.7 vCPU-minutes.", "A calculation may also rest on runs that weren't added for it."]}}